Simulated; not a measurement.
{"formula": "SrP2", "space_group": "P2_1/c", "property": "surface energy and band edges", "of": {"face": "(0 1 0)", "termination": "half a plane of Sr, with P at 1.21 Å beneath it as cut"}, "method": {"name": "r²SCAN on a slab, with HSE06 for the band edges that are marked so", "program": "dft", "known_error": "In our tests on ten faces, ionisation energies were on average 0.4 eV off in HSE06 and 0.8 in r²SCAN, and up to 1.1 and 1.7 too low (MgO), and seven faces' affinities 0.3 and 0.4 eV off on average, and up to 0.9 and 1.2; the surface energy is untested."}, "notes": ["The cut leaves half of one plane on each side, and a face that ends in a whole plane can have very different values.", "The cut breaks 13.5 Sr–P (3.05 to 3.29 Å) bonds per nm², for the two new faces together.", "The slab is bare and stoichiometric. A learned potential (PET-OMat) chose its cut and starting positions, from which r²SCAN relaxed it, with its middle held. A reconstruction may have been missed."], "structure": {"cell": {"a": 6.152, "b": 11.947, "c": 7.499, "beta": 126.8}, "sites": [["Sr", "2a", 0, 0, 0], ["Sr", "4e", 0.2907, 0.1667, 0.6869], ["P", "4e", 0.1609, 0.6932, 0.3326], ["P", "4e", 0.2912, 0.6319, 0.9345], ["P", "4e", 0.4309, 0.6017, 0.2831]], "relaxed_in": "r²SCAN", "starting_structure": "a calculated one from the Materials Project", "slab": {"atoms": 72, "thickness_A": 23.9, "surface_cell": {"a": 7.5, "b": 9.85, "gamma": 90.8}}}, "values": {"surface_energy_J_per_m2": 0.59, "ionisation_energy_eV": 2.97, "electron_affinity_eV": 1.91, "ionisation_energy_hse06_eV": 3.21, "electron_affinity_hse06_eV": 1.76, "gap_at_face_eV": 1.05, "tensile_surface_stress_averaged_over_directions_N_per_m": 0.8, "outer_atoms_move_out_from_slab_middle_A": {"Sr": -0.49}}, "ground_state": {"method": "r²SCAN", "program": "dft", "energy_above_hull_meV_per_atom": 0, "magnetic_order": "none"}, "notes_on_the_results": {"notes": ["The remaining notes are on the crystal's structure and ground state.", "At its size, the gap in r²SCAN is typically 20 to 40% too narrow, by our tests, and can be under half the real one."]}, "run_times": {"this_property": ["The learned potential PET-OMat, first guess at the structure, which DFT may not use (18 atoms): 11 s on 4 vCPUs (Intel Xeon).", "The learned potential PET-OMat, screening and relaxations of candidate slabs, 3 runs (at most 128 atoms): from 69 s (1 face) to 6.2 min (14 faces) on 16 vCPUs, summing to 10 min.", "r²SCAN relaxation in a fixed cell, 10 runs (cell with vacuum): from 37 s (72 atoms, 6 k-points, 6 steps) to 7.8 min (108 atoms, 12 k-points, 9 steps) on 16 vCPUs (Intel Xeon), summing to 24 min.", "r²SCAN single point, 15 runs: from 9 s (18 atoms, 90 k-points) to 7.2 min (108 atoms, 25 k-points, cell with vacuum) on 16 vCPUs (Intel Xeon), summing to 19 min.", "r²SCAN single point (18 atoms, 585 k-points): 98 s on 4 vCPUs (Intel Xeon 6975P-C).", "r²SCAN single point, 2 runs (36 atoms): 7 s (3×3×3 k-mesh) and 17 s (9 k-points, cell with vacuum) on 16 vCPUs (AMD EPYC).", "HSE06 single point with band energies (18 atoms, 40 k-points, bands at 5 k-points): 26 s on 32 vCPUs (Intel Xeon).", "r²SCAN single point with band energies, 2 runs (18 atoms, bands at 1 k-point): 10 s (18 k-points) and 15 s (40 k-points) on 4 vCPUs (Intel Xeon).", "r²SCAN single point with band energies, 3 runs (cell with vacuum): from 1.7 min (54 atoms, 15 k-points, bands at 17 k-points) to 6.7 min (108 atoms, 25 k-points, bands at 14 k-points) on 16 vCPUs (Intel Xeon), summing to 11 min.", "HSE06 single point, 4 runs (cell with vacuum): from 94 s (36 atoms, 4 k-points) to 7.8 min (72 atoms, 4 k-points) on 16 vCPUs (Intel Xeon), summing to 15 min.", "r²SCAN relaxation in a fixed cell (36 atoms, 6 k-points, cell with vacuum, 7 steps): 21 s on 16 vCPUs (AMD EPYC).", "Together these used 22 vCPU-hours.", "These runs were for 5 cuts of its faces together."]}}